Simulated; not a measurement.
{"formula": "MgZr6In", "space_group": "Pm-3", "property": "orbital make-up of the electronic states", "method": {"name": "r²SCAN, with Löwdin's projections of the states", "program": "our DFT code", "known_error": "In our tests on 61 crystals, our DFT code and VASP agreed within 0.05 eV on a centre and 1 point on a share nine times in ten, but another choice of orbitals often changes a share by 10 to 60% of itself, and typically moves a centre by 0.1 eV, or by 0.3 for an early metal's d and 0.7 for a metal's p."}, "notes": ["Our DFT code projects the states on free atoms' orbitals, made orthogonal by Löwdin's method, and our own script averages over energy, so counts and shares are approximate.", "A shell's centre is the mean energy of the middle 80% of its filled states, over all its element's atoms, and its marks are the means around their 10% and 90% points. Its count includes its share of the bonds, so a formally empty shell has one too.", "Energies are from the Fermi level, and states are counted down to −17 eV. A shell may have gaps between its marks, so its centre is a mean and needn't be a level. Weight in a distant band can pull a mark far out, and the centre too.", "Densities of states are of both spins, and are converged to about 5%, except beside narrow peaks and in dips. Those at the Fermi level are averaged over about 0.1 eV, so beside a steep edge they take in its tail.", "The rest of the states lies in shells that aren't named, such as most elements' outer s, or in no orbital, as between the atoms. Most metals' empty p shells aren't projected on, so their neighbours' counts and shares take in part of that weight.", "These states are calculated without spin–orbit coupling, which would split In 5p."], "caution": "The crystal's structure or ground state is in some doubt; see the notes after the results.", "structure": {"cell": {"a": 5.653}, "sites": [["Mg", "1a", 0, 0, 0], ["Zr", "6f", 0.2502, 0, 0.5], ["In", "1b", 0.5, 0.5, 0.5]], "relaxed_in": "r²SCAN", "starting_structure": "a calculated one from the Alexandria database"}, "values": {"filled_shells": {"Zr 4d": {"electrons_per_atom": 3.2, "centre_eV": -1.27, "lower_mark_eV": -3.0, "upper_mark_eV": -0.3}, "In 5s": {"electrons_per_atom": 1.1, "centre_eV": -6.27, "lower_mark_eV": -6.9, "upper_mark_eV": -3.9}, "In 5p": {"electrons_per_atom": 2.6, "centre_eV": -2.27, "lower_mark_eV": -3.8, "upper_mark_eV": -0.9}}, "states_at_the_fermi_level_per_eV_per_atom": 0.43, "mean_states_per_eV_per_atom_in_ranges_from_the_fermi_level": {"−1.5 to 0 eV": 1.2, "−0.3 to 0 eV": 0.84, "0 to 0.3 eV": 1.19, "0 to 1.5 eV": 0.99}, "shares_at_the_fermi_level_percent": {"Zr 4d": 82, "In 5p": 4, "In 5s": 1, "the rest": 14}, "states_at_the_fermi_level_per_eV_per_atom_of_its_element": {"Zr 4d": 0.47, "In 5s": 0.026, "In 5p": 0.13}}, "ground_state": {"method": "r²SCAN", "program": "our DFT code", "energy_above_hull_meV_per_atom": 60, "magnetic_order": "none"}, "notes_on_the_results": {"notes": ["Within 1.5 eV of the Fermi level the density of states, per eV and atom and averaged over about 0.1 eV, is highest (1.87) at +0.75 eV. It stays above half of that from +0.12 to +0.93 eV. Within 1.5 eV of the Fermi level it is lowest (0.26) at +1.30 eV.", "The remaining notes are on the crystal's structure and ground state.", "Another structure of this formula, one from Alexandria in space group P4/mmm, lies 36 meV per atom below the crystal."]}, "run_times": {"this_property": ["Our DFT code, r²SCAN single point with density of states (8 atoms, 7×7×7 k-mesh, 12×12×12 k-mesh for the density of states): 52 s on 4 vCPUs (Intel Xeon)."]}}